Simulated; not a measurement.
{"formula": "HfTi2Ni2Pd2As4", "space_group": "Pm", "property": "orbital make-up of the electronic states", "method": {"name": "r²SCAN, with Löwdin's projections of the states", "program": "our DFT code", "known_error": "In our tests on 61 crystals, our DFT code and VASP agreed within 0.05 eV on a centre and 1 point on a share nine times in ten, but another choice of orbitals often changes a share by 10 to 60% of itself, and typically moves a centre by 0.1 eV, or by 0.3 for an early metal's d and 0.7 for a metal's p."}, "notes": ["Our DFT code projects the states on free atoms' orbitals, made orthogonal by Löwdin's method, and our own script averages over energy, so counts and shares are approximate.", "A shell's centre is the mean energy of the middle 80% of its filled states, over all its element's atoms, and its marks are the means around their 10% and 90% points. Its count includes its share of the bonds, so a formally empty shell has one too.", "Energies are from the Fermi level, and states are counted down to −12 eV, or −17 for Hf 5d, Ti 3d, As 4s and As 4p. A shell may have gaps between its marks, so its centre is a mean and needn't be a level. Weight in a distant band can pull a mark far out, and the centre too.", "Densities of states are of both spins, and are converged to about 5%, except beside narrow peaks and in dips. Those at the Fermi level are averaged over about 0.1 eV, so beside a steep edge they take in its tail.", "The rest of the states lies in shells that aren't named, such as most elements' outer s, or in no orbital, as between the atoms. Most metals' empty p shells aren't projected on, so their neighbours' counts and shares take in part of that weight.", "These states are calculated without spin–orbit coupling, which would split Hf 5d."], "structure": {"cell": {"a": 6.469, "b": 3.768, "c": 7.268, "beta": 90.56}, "sites": [["Hf", "1a", 0, 0, 0], ["Ti", "1a", 0.4895, 0, 0.8678], ["Ti", "1b", 0.5609, 0.5, 0.4847], ["Ni", "1a", 0.4111, 0, 0.232], ["Ni", "1b", 0.6507, 0.5, 0.1201], ["Pd", "1a", 0.8898, 0, 0.613], ["Pd", "1b", 0.1878, 0.5, 0.7398], ["As", "1a", 0.2931, 0, 0.5361], ["As", "1a", 0.7779, 0, 0.2923], ["As", "1b", 0.2825, 0.5, 0.0826], ["As", "1b", 0.761, 0.5, 0.8117]], "relaxed_in": "r²SCAN", "starting_structure": "a calculated one from the Open Quantum Materials Database"}, "values": {"filled_shells": {"Hf 5d": {"electrons_per_atom": 3.1, "centre_eV": -3.28, "lower_mark_eV": null, "upper_mark_eV": -0.7}, "Ti 3d": {"electrons_per_atom": 2.9, "centre_eV": -2.39, "lower_mark_eV": -6.2, "upper_mark_eV": -0.6}, "Ni 3d": {"electrons_per_atom": 8.9, "centre_eV": -2.44, "lower_mark_eV": -4.3, "upper_mark_eV": -1.1}, "Pd 4d": {"electrons_per_atom": 9.2, "centre_eV": -3.77, "lower_mark_eV": -5.6, "upper_mark_eV": -1.8}, "As 4s": {"electrons_per_atom": 1.6, "centre_eV": -12.29, "lower_mark_eV": -13.2, "upper_mark_eV": -8.0}, "As 4p": {"electrons_per_atom": 3.8, "centre_eV": -4.41, "lower_mark_eV": -6.6, "upper_mark_eV": -1.4}}, "states_at_the_fermi_level_per_eV_per_atom": 0.18, "mean_states_per_eV_per_atom_in_ranges_from_the_fermi_level": {"−1.5 to 0 eV": 0.56, "−0.3 to 0 eV": 0.18, "0 to 0.3 eV": 0.49, "0 to 1.5 eV": 0.74}, "shares_at_the_fermi_level_percent": {"Ti 3d": 44, "Ni 3d": 19, "As 4p": 12, "Hf 5d": 12, "Pd 4d": 7, "As 4s": 1, "the rest": 5}, "states_at_the_fermi_level_per_eV_per_atom_of_its_element": {"Hf 5d": 0.24, "Ti 3d": 0.44, "Ni 3d": 0.19, "Pd 4d": 0.073, "As 4s": 0.005, "As 4p": 0.063}}, "ground_state": {"method": "r²SCAN", "program": "our DFT code", "energy_above_hull_meV_per_atom": 24, "magnetic_order": "none"}, "repeats": [{"of": "the analysis of the shells", "report": ["Where the record gives no value, any figure that this repeat has for it isn't a value either.", "Our own script projected VASP's r²SCAN states of our DFT code's structure on free atoms' orbitals, made orthogonal by Löwdin's method, so counts and shares are approximate.", "Filled states per atom, of the shells that this analysis covers, with their centre, and in brackets their mean energies around the 10% and the 90% mark: Hf 5d, 3.1 electrons at −3.25 eV (−8.68 to −0.72); Ti 3d, 2.9 electrons at −2.39 eV (−6.13 to −0.62); Ni 3d, 8.9 electrons at −2.44 eV (−4.32 to −1.05); Pd 4d, 9.2 electrons at −3.76 eV (−5.63 to −1.77); As 4s, 1.6 electrons at −12.31 eV (−13.14 to −8.32); As 4p, 3.8 electrons at −4.42 eV (−6.57 to −1.37).", "Energies are from the Fermi level, and states are counted down to −12 eV, or −17 for Hf 5d, Ti 3d, As 4s and As 4p. A shell may have gaps between its marks, and a little weight in a distant band can pull either one far out."]}, {"of": "the analysis of the Fermi level", "report": ["Where the record gives no value, any figure that this repeat has for it isn't a value either.", "Our own script projected VASP's r²SCAN states of our DFT code's structure on free atoms' orbitals, made orthogonal by Löwdin's method, so counts and shares are approximate.", "States at the Fermi level, per eV and per atom of each element: Hf 5d 0.244, Ti 3d 0.443, Ni 3d 0.187, Pd 4d 0.073, As 4s 0.005 and As 4p 0.062. So the states there are 12% Hf 5d, 44% Ti 3d, 19% Ni 3d, 7% Pd 4d, 1% As 4s, 12% As 4p and 4% in other orbitals.", "All the states, of both spins, per eV and atom: 0.182 at the Fermi level. Below it they average 0.181 over 0.3 eV and 0.565 over 1.5 eV, and above it 0.492 and 0.738.", "Within 1.5 eV of the Fermi level, and averaged over about 0.1 eV, that density is highest (1.14) at −0.75 eV, and stays above half of that from −1.08 to −0.58 eV. It is lowest (0.17) at −0.05 eV."]}], "notes_on_the_results": {"notes": ["Part of Hf 5d lies far down, among the s bands, which pull its lower mark down to −8.8 eV, so that isn't given as a value.", "Within 1.5 eV of the Fermi level the density of states, per eV and atom and averaged over about 0.1 eV, is highest (1.13) at −0.75 eV. It stays above half of that from −1.08 to −0.58 eV. Within 1.5 eV of the Fermi level it is lowest (0.17) at −0.05 eV."]}, "run_times": {"this_property": ["Our DFT code, r²SCAN single point with density of states (11 atoms, 300 k-points, 1,530-point k-mesh for the density of states): 2.8 min on 16 vCPUs (Intel Xeon)."]}}